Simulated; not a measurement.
{"formula": "YScAu6", "space_group": "C2/m", "property": "band gap", "method": {"name": "HSE06, without phonons or spin–orbit coupling", "program": "dft", "known_error": "In our tests HSE06 closed several narrow gaps, of up to 0.3 eV, and an optical one of 0.75 eV. A zero can also be false where the real crystal has a lower symmetry."}, "caution": "The crystal's structure or ground state is in some doubt; see the notes after the results.", "values": {"band_gap_eV": 0.0, "band_gap_with_spin_orbit_eV": null}, "structure": {"cell": {"a": 9.077, "b": 4.359, "c": 8.706, "beta": 118.35}, "sites": [["Y", "2a", 0, 0, 0], ["Sc", "2c", 0, 0, 0.5], ["Au", "4i", 0.2467, 0, 0.8607], ["Au", "4i", 0.2524, 0, 0.3844], ["Au", "4i", 0.4935, 0, 0.2522]], "relaxed_in": "r²SCAN", "starting_structure": "a calculated one from the Alexandria database"}, "ground_state": {"method": "r²SCAN", "program": "dft", "energy_above_hull_meV_per_atom": 58, "band_gap_eV": 0.0, "band_gap_with_spin_orbit_eV": 0.0, "magnetic_order": "none"}, "notes_on_the_results": {"notes": ["HSE06 with spin–orbit coupling wasn't run, since so plain a metal would have no gap with it either.", "The remaining notes are on the crystal's structure and ground state.", "Another structure of this formula, one from OQMD in space group Pmm2, lies 45 meV per atom below the crystal."]}, "run_times": {"this_property": ["HSE06 single point with band energies (8 atoms, 108 k-points, bands at 7 k-points): 16 s on 16 vCPUs (AMD EPYC)."]}}